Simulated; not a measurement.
{"formula": "BiNbO4", "space_group": "C2/c", "property": "lattice thermal conductivity", "of": {"temperature_K": 300}, "method": {"name": "the phonons' Boltzmann equation with three-phonon, four-phonon and isotope scattering, and wave-like tunnelling between branches, on forces from r²SCAN", "program": "The DFT code, phono3py 4.13 and FourPhonon 1.3, with our own scripts for the force constants", "known_error": "In our test of r²SCAN near 300 K on 7 crystals with such strongly damped phonons, it was typically a factor of 1.4 from the measured value, and mostly too low."}, "notes": ["The crystal is taken as perfectly ordered, and any mixing of its elements on one kind of site, as in a solid solution, would usually lower the conductivity, and greatly if their masses differ widely.", "The conductivity is a mean over directions, for the perfect lattice as it is at 0 K, whether or not that survives to this temperature.", "The force constants were fitted to the forces in 118 randomly displaced supercells, with Born charges found by perturbation theory with r²SCAN.", "The strongest bonds set the cubic forces' share, which says little of a loosely held atom.", "The carriers' medians are weighted by the heat that each mode carries, and that of the free path needn't be the product of the other two. These medians follow whichever modes still carry the heat, so more scattering can raise them.", "Branches are counted from the lowest at each wavevector.", "The phonons' mesh has 770 wavevectors, and a listed mode's share of the heat is that of all its equivalent wavevectors together. The modes nearest Γ also stand for the longer waves that the mesh misses, so their shares, and those of the lowest frequencies, depend on the mesh. The four-phonon rates are sampled at random, so the lifetime and share of a mode that is scattered mostly that way can be far off.", "Tunnelling between branches is in the conductivity, and is left out of the shares of the heat and of the medians.", "Wavevectors q are in the reciprocal axes of the conventional cell.", "The vibrations are calculated without spin–orbit coupling, which can shift them with such heavy atoms.", "The remaining notes are on the crystal's structure and ground state.", "With spin–orbit coupling a gap in r²SCAN is usually too narrow, so it needn't be nearer the real one than the gap without."], "caution": "Some of these results are doubtful; see the notes after them.", "values": {"conductivity_W_per_m_K": 1.7, "conductivity_by_axis_W_per_m_K": {"a": 1.8, "b": 1.5, "c": 1.9}, "principal_conductivities_W_per_m_K": [1.5, 1.6, 1.9], "isotopically_pure_conductivity_W_per_m_K": 1.7, "conductivity_in_100_nm_grains_W_per_m_K": 1.6, "conductivity_by_axis_within_one_100_nm_grain_W_per_m_K": {"a": 1.7, "b": 1.4, "c": 1.8}, "frequency_below_which_heat_is_carried_in_100_nm_grains_cm-1": {"50%": 115, "90%": 423}, "percent_of_heat_by_the_lowest_three_branches_in_100_nm_grains": 37, "lattice_thermal_diffusivity_mm2_per_s": 0.68, "isochoric_heat_capacity_MJ_per_m3_K": 2.51, "heat_carriers": {"median_free_path_nm": 1.2, "median_speed_km_per_s": 2.2, "median_lifetime_ps": 0.75, "percent_of_heat_capacity_that_carries_half_the_heat": 7.9}, "frequency_below_which_heat_is_carried_cm-1": {"50%": 92, "90%": 411}, "percent_of_heat_by_frequency_cm-1": {"0 to 100": 52, "100 to 200": 14, "200 to 300": 12, "300 to 400": 11, "400 to 500": 4, "500 to 600": 3, "over 600": 4}, "percent_of_heat_by_branch": {"1": 13, "2": 19, "3": 9, "4": 2, "5": 3, "6": 5, "7 to 36": 48}, "modes_that_carry_the_most_heat": [{"branch": 2, "at": "q = (1/7, 0, −1/11)", "equivalent_wavevectors": 2, "frequency_cm-1": 21, "speed_km_per_s": 3.2, "lifetime_ps": 19, "percent_of_heat": 2.3}, {"branch": 3, "at": "q = (0, 1/5, 0)", "equivalent_wavevectors": 2, "frequency_cm-1": 31, "speed_km_per_s": 5.0, "lifetime_ps": 7.8, "percent_of_heat": 1.9}, {"branch": 2, "at": "q = (0, 1/5, 1/11)", "equivalent_wavevectors": 4, "frequency_cm-1": 27, "speed_km_per_s": 2.5, "lifetime_ps": 13, "percent_of_heat": 1.7}, {"branch": 2, "at": "q = (1/7, 1/5, −1/11)", "equivalent_wavevectors": 4, "frequency_cm-1": 27, "speed_km_per_s": 2.7, "lifetime_ps": 12, "percent_of_heat": 1.6}, {"branch": 1, "at": "q = (1/7, 1/5, −1/11)", "equivalent_wavevectors": 4, "frequency_cm-1": 23, "speed_km_per_s": 2.4, "lifetime_ps": 13, "percent_of_heat": 1.5}, {"branch": 2, "at": "q = (0, 1/5, 0)", "equivalent_wavevectors": 2, "frequency_cm-1": 18, "speed_km_per_s": 2.9, "lifetime_ps": 18, "percent_of_heat": 1.4}, {"branch": 2, "at": "q = (1/7, 1/5, 0)", "equivalent_wavevectors": 4, "frequency_cm-1": 30, "speed_km_per_s": 2.9, "lifetime_ps": 7.7, "percent_of_heat": 1.3}, {"branch": 1, "at": "q = (0, 0, 1/11)", "equivalent_wavevectors": 2, "frequency_cm-1": 17, "speed_km_per_s": 2.7, "lifetime_ps": 14, "percent_of_heat": 1.2}], "heat_capacity_weighted_anharmonic_linewidth_percent_of_frequency": 6.9, "cubic_forces_at_classical_thermal_displacements_percent_of_harmonic": 14, "four_phonon_percent_of_heat_carrying_phonons_scattering": 17, "tunnelling_percent_of_conductivity": 37}, "structure": {"cell": {"a": 7.176, "b": 11.265, "c": 5.112, "beta": 130.09}, "sites": [["Bi", "4e", 0, 0.134, 0.25], ["Nb", "4e", 0, 0.6002, 0.25], ["O", "8f", 0.1527, 0.2927, 0.6609], ["O", "8f", 0.2323, 0.4678, 0.1996]], "relaxed_in": "r²SCAN", "starting_structure": "a calculated one from the Alexandria database"}, "ground_state": {"method": "r²SCAN", "program": "dft", "energy_above_hull_meV_per_atom": 18, "magnetic_order": "none"}, "notes_on_the_results": {"notes": ["The direction of the lowest principal value lies along b.", "The conductivity would be 14% higher without four-phonon scattering, and unchanged in the relaxation-time approximation.", "Our own correction for the longest sound waves, which phono3py's mesh samples poorly, gives 6% of the conductivity.", "The grains' walls are taken to scatter every phonon. The conductivity in grains includes 0.62 W/(m K) of tunnelling, which was calculated again with the walls' scattering added to the modes' widths. The values by axis within one grain include tunnelling.", "Tunnelling isn't calculated again for the mean values without four-phonon scattering and with one isotope of each element, but is held at 0.62 W/(m K).", "By the fitted force constants, the lowest optical mode at Γ is 70 cm⁻¹, moving the atoms mostly along a, with 89% of its kinetic energy on Bi; and the lowest mode of the waves that double the cell, at q = (1, 0, 1/2), is 46 cm⁻¹, with 91% of its kinetic energy on Bi. A mode can be low because its atoms are heavy, so these shares needn't show which atom is held most loosely.", "At 300 K its phonons are strongly damped. Heat then also shifts their frequencies, which is left out, and can change the value by a third or more.", "A separate calculation of its harmonic spectrum, by frozen waves, found no imaginary mode at its own wavevectors.", "The remaining notes are on the crystal's structure and ground state.", "The crystal lies 18 meV per atom above another structure of this formula, a measured one (COD 1532718) in space group Pnna.", "Without spin–orbit coupling, a wide gap in r²SCAN of an oxide of Bi is typically within about 10% of the measured edge of absorption."]}, "run_times": {"this_property": ["Drawing of randomly displaced supercells: 2 s on 4 vCPUs (AMD EPYC).", "r²SCAN single point, 94 runs: from 7 s (36 atoms, 4 k-points) to 25 s (48 atoms, 2×2×2 k-mesh) on 4 vCPUs (AMD EPYC), summing to 26 min.", "r²SCAN single point, 28 runs: from 8 s (60 atoms, 2×2×2 k-mesh) to 16 s (60 atoms, 12 k-points) on 16 vCPUs (AMD EPYC), summing to 4.8 min.", "r²SCAN DFPT permittivity and Born charges with their ground state (12 atoms, 60 k-points, further k-points of its own for the field's response): 23 s on 16 vCPUs (AMD EPYC).", "phono3py and FourPhonon, phonon Boltzmann transport with three-phonon scattering and randomly sampled four-phonon processes, after a fit of force constants to given forces (12 atoms, 770 three-phonon q-points): 5.4 min on 16 vCPUs (AMD EPYC).", "Together these used 4.6 vCPU-hours."]}}